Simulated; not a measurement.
{"formula": "SbXe2F9", "space_group": "Cc", "property": "relaxed structure and formation energy", "method": {"name": "r²SCAN+rVV10", "program": "dft", "known_error": "On crystals of molecules or chains in our tests, it missed measured formation enthalpies by 0.07 eV per atom and volumes by 3% on average; but in 131 F-rich crystals, r²SCAN+rVV10, mostly without a U, made every volume smaller than the measured one, by 6% on average. Its competing phases and elements may have used any of our builds. Put on one zero, their energies agreed within 0.13 meV per atom in nine of ten, but about one magnetic run in fifty ended in another state."}, "notes": ["A learned potential took the relaxation's first steps, and DFT finished it. No distortion of lower symmetry was looked for, except any that an order of spins or orbitals brings, so the crystal may be unstable against one.", "The values with spin–orbit coupling rest on a further run, with no atom moved. All the others leave it out.", "The hull is built from a list of measured and predicted phases of these elements, in the same method. Most of those were relaxed by a learned potential and then loosely by DFT, which in a few left the potential's cell as it was.", "The cohesive energy is relative to free atoms, and not to free molecules.", "Our list of phases has no other structure of this formula, so none was compared.", "In a crystal of molecules, the gap in r²SCAN+rVV10 was typically 35 to 45% narrower than by G₀W₀ in our tests.", "With spin–orbit coupling a gap in r²SCAN+rVV10 is usually too narrow, so it needn't be nearer the real one than the gap without."], "values": {"formation_energy_eV_per_atom": -1.598, "energy_above_hull_meV_per_atom": 0, "cohesive_energy_eV_per_atom": 2.5, "band_gap_eV": 2.7, "gap_is_direct": true, "least_direct_gap_eV": 2.7, "density_g_per_cm3": 4.32, "volume_Å3_per_atom": 17.78, "magnetic_order": "none", "formation_energy_with_spin_orbit_eV_per_atom": -1.608, "band_gap_with_spin_orbit_eV": 2.52, "least_direct_gap_with_spin_orbit_eV": 2.56, "dimensions_of_bonding": 0, "is_polar": true, "nearest_neighbours_Å": {"Sb–F": 1.89, "Xe–F": 1.94}, "neighbours": {"Sb": "6 F (3 at 1.89 and 3 at 1.90 Å) [SbF₆ octahedron]", "Xe1 and Xe2": "2 F at 1.94 to 2.16 Å (174 to 177° apart)", "F1, F2, F4, F7, F8 and F9": "1 Sb at 1.89 to 1.90 Å", "F3 and F6": "1 Xe at 1.94 Å", "F5": "2 Xe at 2.16 Å (150° apart)"}, "lowest_mixture_of_other_formulas": [{"formula": "SbXe3F11", "space_group": "P-1", "share_of_atoms": 0.625, "formation_energy_eV_per_atom": -1.419, "structure_is_by_analogy": true}, {"formula": "SbXeF7", "space_group": "P2_1/c", "share_of_atoms": 0.375, "formation_energy_eV_per_atom": -1.894, "structure_is_from": "the Materials Project"}], "energy_above_that_mixture_meV_per_atom": -1}, "structure": {"cell": {"a": 14.197, "b": 8.089, "c": 9.732, "beta": 130.21}, "sites": [["Sb", "4a", 0, 0.1249, 0], ["Xe", "4a", 0.1724, 0.4174, 0.5299], ["Xe", "4a", 0.3054, 0.0954, 0.9556], ["F", "4a", 0.0349, 0.1041, 0.5516], ["F", "4a", 0.0674, 0.1642, 0.2399], ["F", "4a", 0.0891, 0.461, 0.8068], ["F", "4a", 0.1602, 0.158, 0.0769], ["F", "4a", 0.2825, 0.2935, 0.7877], ["F", "4a", 0.3354, 0.0796, 0.6153], ["F", "4a", 0.3404, 0.3989, 0.4255], ["F", "4a", 0.4355, 0.4099, 0.2613], ["F", "4a", 0.4691, 0.1453, 0.4492]], "relaxed_in": "r²SCAN+rVV10", "before_relaxation": {"source": "a calculated one from the Materials Project", "space_group": "Cc", "cell": {"a": 14.481, "b": 8.114, "c": 9.982, "beta": 130.34}, "sites": [["Sb", "4a", 0, 0.1263, 0], ["Xe", "4a", 0.1718, 0.4154, 0.5266], ["Xe", "4a", 0.3025, 0.0992, 0.9501], ["F", "4a", 0.0339, 0.103, 0.5452], ["F", "4a", 0.0731, 0.1585, 0.2387], ["F", "4a", 0.0848, 0.4623, 0.8014], ["F", "4a", 0.1545, 0.1594, 0.0652], ["F", "4a", 0.2843, 0.2952, 0.7835], ["F", "4a", 0.3303, 0.0753, 0.6122], ["F", "4a", 0.346, 0.399, 0.4362], ["F", "4a", 0.4294, 0.4036, 0.2627], ["F", "4a", 0.4711, 0.1434, 0.4584]]}}, "notes_on_the_results": {"notes": ["A label such as Xe1 counts that element's sites, in the structure's order.", "The strongest bonds, judged by their lengths, form separate SbF₆ and Xe₂F₃ groups, and the shortest contact between those is F–F at 2.69 Å.", "The formation energy is relative to rhombohedral Sb, Xe atoms and F₂ molecules.", "No moments survive from a start with parallel spins.", "The band gap is direct, at Γ."]}, "run_times": {"relaxation_and_ground_state": ["The learned potential PET-MAD, first guess at the structure, which DFT may not use (24 atoms): 36 s on 4 vCPUs (AMD EPYC).", "r²SCAN+rVV10 single point (24 atoms, 24 k-points, spin-polarised): 13 s on 16 vCPUs (AMD EPYC).", "r²SCAN+rVV10 single point (24 atoms, 16 k-points): 13 s on 4 vCPUs (AMD EPYC).", "r²SCAN+rVV10 relaxation, 2 runs (24 atoms): 16 s (96 k-points, 2 steps) and 33 s (24 k-points, 11 steps) on 16 vCPUs (AMD EPYC).", "r²SCAN+rVV10 single point with band energies, 2 runs (24 atoms, 3×3×3 k-mesh): 13 s (bands at 29 k-points) and 27 s (bands at 73 k-points) on 16 vCPUs (AMD EPYC).", "r²SCAN+rVV10+SOC single point with band energies, 2 runs (24 atoms, 16 k-points): 21 s (bands at 11 k-points) and 30 s (with a search for the band edges over many further k-points) on 16 vCPUs (AMD EPYC).", "Together these used 44 vCPU-minutes."]}}